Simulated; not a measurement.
{"formula": "Cu2Zn0.5Mg0.5SiSe4", "space_group": "Pmn2_1", "property": "random alloy", "of": {"alloy": "Cu2Zn1-xMgxSiSe4", "x": 0.5}, "method": {"name": "r²SCAN on a special quasirandom cell of 96 atoms, at 0 K and without the entropy of mixing; the gap is HSE06's without spin–orbit coupling, self-consistent on one k-point, plus what a dense mesh adds in the end members, and with degenerate band edges averaged", "program": "The DFT code, and icet 4.0 for the arrangement", "known_error": "In our tests on 80 compounds of Cu or Ag, HSE06 missed the measured gap by 0.35 eV on average, and was usually too narrow; in 15 alloys, mostly of tetrahedral semiconductors, its bowing was 0.2 eV off on average."}, "notes": ["A point with no name holds a band edge of an end member, and in the alloy may lie on a valley's slope.", "The gap with spin–orbit coupling is HSE06's, less the 0.02 eV that the coupling takes from the end members' gaps in r²SCAN, in proportion.", "In our tests two codes' mixing energies differed by up to 1.3 meV per atom, which here would be 0.04 eV in the interaction parameter.", "The cell has only 12 shared sites, so it is a rough stand-in for a random alloy.", "The distances are means over each shared site's 4 nearest atoms.", "The formation energy is relative to fcc Cu, hcp Mg, hcp Zn, diamond Si and trigonal Se.", "Coordinates of k are in the reciprocal axes of the conventional cell."], "values": {"band_gap_eV": 1.84, "band_gap_with_spin_orbit_eV": 1.82, "gap_type": "direct", "valence_top_at": "Γ", "conduction_bottom_at": "Γ", "gaps_to_the_conduction_edge_at_other_points_eV": {"near k = (0, 0, 0.4)": 2.27}, "bowing_at_this_x_eV": 0.2, "end_members_gaps_in_this_structure_eV": {"Cu2ZnSiSe4": 1.68, "Cu2MgSiSe4": 2.1}, "mixing_energy_meV_per_atom": 1.5, "interaction_parameter_eV_per_shared_site": 0.048, "formation_energy_eV_per_atom": -0.563, "density_g_per_cm3": 4.97, "volume_Å3_per_atom": 21.55, "volume_above_vegards_law_percent": 0.0, "mean_nearest_neighbour_distances_Å": {"Zn–Se": 2.49, "Mg–Se": 2.58}}, "structure": {"cell": {"a": 7.843, "b": 6.778, "c": 6.485}, "sites": [["Cu", "4b", 0.2476, 0.1749, 0], [{"Zn": 0.5, "Mg": 0.5}, "2a", 0, 0.3473, 0.4896], ["Si", "2a", 0, 0.6726, 0.9906], ["Se", "2a", 0, 0.3513, 0.8797], ["Se", "2a", 0, 0.6888, 0.3456], ["Se", "4b", 0.2357, 0.839, 0.8691]], "relaxed_in": "r²SCAN", "starting_structure": "one between the relaxed Cu2ZnSiSe4 and Cu2MgSiSe4, both begun in the structure of Cu2ZnSiSe4, which is a calculated one from the Materials Project"}, "ground_state": {"method": "r²SCAN", "program": "dft", "energy_above_hull_meV_per_atom": 11}, "notes_on_the_results": {"notes": ["Among measured and predicted phases the hull is of Cu3SiSe4 (I-42m), Mg2SiSe4 (Pnma), ZnSe (F-43m), Cu4Si (P2_13) and SiSe2 (P2_1/c), and lies 10 meV per atom below the end members in this structure, from which the mixing energy is taken.", "The structure is the supercell's average, in Cu2ZnSiSe4's symmetry, and the atoms lie up to 0.09 Å from its sites. A learned potential took the relaxation's first steps, and DFT finished it.", "The SiSe₂ on the hull lies 9 meV per atom below a measured form, which is in space group Ibam (COD 2107125)."]}, "run_times": {"this_property": ["r²SCAN single point, 3 runs (16 atoms): from 18 s (128 k-points) to 59 s (120 k-points) on 4 vCPUs, summing to 1.7 min.", "r²SCAN relaxation (16 atoms, 54 k-points, 5 steps): 54 s on 4 vCPUs (Intel Xeon 6975P-C).", "r²SCAN single point with band energies (16 atoms, 72 k-points, bands at 92 k-points): 1.9 min on 4 vCPUs (Intel Xeon 6975P-C).", "r²SCAN single point with band energies (16 atoms, 72 k-points, bands at 4 k-points): 8 s on 16 vCPUs (AMD EPYC).", "The learned potential PET-MAD, first guess at the structure, which DFT may not use (16 atoms): 51 s on 4 vCPUs (AMD EPYC).", "r²SCAN single point, 4 runs (16 atoms): from 33 s (48 k-points) to 39 s (120 k-points) on 4 vCPUs (AMD EPYC), summing to 2.4 min.", "r²SCAN relaxation (16 atoms, 36 k-points, 5 steps): 27 s on 4 vCPUs (AMD EPYC).", "r²SCAN relaxation (96 atoms, 2×2×2 k-mesh, 4 steps): 4.3 min on 16 vCPUs (Intel Xeon).", "r²SCAN single point with band energies, 2 runs: 24 s (16 atoms, 36 k-points, bands at 66 k-points) and 39 s (96 atoms, 1 k-point, bands at 3 k-points) on 16 vCPUs.", "r²SCAN single point with band energies, 3 runs (16 atoms): from 14 s (6 k-points, bands at 3 k-points) to 16 s (36 k-points, bands at 4 k-points) on 4 vCPUs (AMD EPYC), summing to 44 s.", "The learned potential PET-MAD, relaxations of the shaken end members, with the choice of their supercell (96 atoms): 58 s on 4 vCPUs (AMD EPYC).", "HSE06 single point with band energies, 4 runs (16 atoms, bands at 3 k-points): from 31 s (6 k-points) to 47 s (54 k-points) on 16 vCPUs (AMD EPYC), summing to 2.6 min.", "icet and the learned potential PET-MAD, search for a special quasirandom structure, and its relaxation to start DFT from (96 atoms): 39 s on 4 vCPUs (AMD EPYC).", "r²SCAN+SOC single point with band energies, 2 runs (16 atoms, 6 k-points, bands at 3 k-points): 38 to 39 s each on 4 vCPUs (AMD EPYC).", "HSE06 single point with unfolded bands (96 atoms, 1 k-point, bands at 3 k-points): 40 min on 32 vCPUs (AMD EPYC).", "Together these used 24 vCPU-hours.", "Its runs, timed or not, include those on its pure end members."]}}